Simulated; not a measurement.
{"property": "XPS core-level shifts at a defect", "host": "diamond", "formula": "C", "space_group": "Fd-3m", "defect": "an interstitial C next to an interstitial H", "symbol": "C_i–H_i(-1)", "charge": -1, "series": ["Core-level shifts of the host's atoms around an interstitial guest next to an interstitial C in diamond"], "method": "Every value is calculated by DFT, and not measured, in the plane-wave PAW program VASP 6.6.1. The cell has 216 sites, on a lattice from r²SCAN in our DFT code, with one mean-value k-point, a cutoff of 410 eV and the PAW files C and H. The start is the lowest state of this charge in an earlier search of many sites, shapes and spins, in r²SCAN and HSE06. Its relaxation is in the meta-GGA r²SCAN, as a closed shell. That state's bonds, charges and core levels are used to choose at most three atoms, within 5.5 Å of the defect. On that structure, r²SCAN, the screened hybrid HSE06 and the GGA PBEsol give each one's binding energy as the difference of two total energies (ΔSCF), without and with a whole core hole. Its electron leaves the cell, the valence electrons relax, and the atoms and the other core electrons are held. The hole has no spin, and there is no spin–orbit coupling. Such an energy holds a constant of the PAW file, so only its shift is given, from a reference in the same supercell. Our own code aligns each cell with the perfect one by its far atoms' core levels, and takes out the potential of a charged defect's images, as Kumagai and Oba's point charges (Phys. Rev. B 89, 195205) in the crystal's calculated static permittivity. The warm-ups start from neutral atoms' density, which in a charged cell draws a harmless warning from VASP's mixer (BRMIX).", "definitions": "A positive shift is to a higher binding energy. It's that between two peaks of one sample, with one Fermi level, in the limit of few defects. A defect that moves the Fermi level also moves all the peaks together, which isn't counted. A charged defect's own potential is counted, with no screening by free carriers or by a nearby defect of the other sign. The initial-state part is from the Kohn–Sham core level in the ground state, and the screening part is the rest, which is negative where the electrons screen the hole better than at the reference. The final state is the one that an SCF with a closed shell reached, and there are no satellites, widths or intensities. Few atoms lie beside a dilute defect, so a shift doesn't show that its peak could be seen. A small v is a vacancy.", "lab_check": "This method missed its lab check, whose mark was a mean miss of 25%. On 36 shifts of a host's atom with one or two known bonds changed, r²SCAN's mean miss was 0.63 eV, or 56% of the measured shifts' mean size (59% in HSE06 and 52% in PBEsol). Of the 34 that were measured at 0.3 eV or more, it gave 33 the right sign and 1 almost no shift, but it gave the smaller shift of Si–H in silicon the wrong sign. All are lines of O, C, Si, Ge or As, so no metal's line was checked, and none was measured at a lone defect in a bulk crystal. They are of the same bond at a surface, at an interface or in a film, where its strain, screening and charge differ. Our shift was too large in 13 of the 14 where our defect was charged (mostly O–H), and too small in 15 of the 22 where it was neutral. On 6 shifts between two forms of a guest, mostly in heavily doped or implanted samples, r²SCAN's mean miss was 2.55 eV (89%), with every sign right. Most of that miss is from two shifts in SiO₂ between forms of opposite charge, which it made about 2.5 times too large.", "known_error": "In our tests in r²SCAN, a cell about twice as large moved 35 shifts at 16 charged defects by a mean 0.02 eV (1.5% of their mean size) and at most 0.08, and 12 shifts at 6 neutral ones by a mean 0.04 eV (6%) and at most 0.15, at a deep defect in silicon. A cutoff of 600 eV with harder PAW files for the light elements moved 20 shifts by a mean 0.01 eV (0.7%). Like atoms' core levels in the perfect cells differ by up to 0.04 eV, and mostly by under 0.01, so a shift of under 0.1 eV means little. Searching 61 defects again, with three times the random moves, found a lower state at 7 of their 183 stable charges (4%).", "notes": ["H has no core level.", "With one k-point, atoms that should be alike beside a deep defect in silicon can differ in their places and shifts, and the most shifted of them is the one given. This host has shown the same error."], "lines": [{"line": "C 1s", "atom": "C1", "which": "part of the defect itself, on no site of C's own or sharing one", "neighbours_in_r²SCAN": "1 H at 1.01 Å and 3 C at 1.31 to 1.44 Å", "against": "the line of C in the perfect crystal", "shift_eV": {"r²SCAN": -3.86, "HSE06": -4.05, "PBEsol": -3.78}, "agreement_between_methods": "The three methods agree on the sign. They span 0.27 eV, or 7% of their mean size.", "parts_in_r²SCAN_eV": {"initial_state": -4.16, "screening": 0.3}, "alignment_and_images_included_in_r²SCAN_eV": -0.55, "reference_sites_in_r²SCAN": [{"neighbours": "4 C at 1.54 Å"}]}, {"line": "C 1s", "atom": "C3", "which": "of the C at and around the defect, the one with the largest initial-state shift, which is bonded to the defect's own C", "neighbours_in_r²SCAN": "3 C at 1.31 to 1.41 Å", "against": "the line of C in the perfect crystal", "shift_eV": {"r²SCAN": -6.17, "HSE06": -6.44, "PBEsol": -5.91}, "agreement_between_methods": "The three methods agree on the sign. They span 0.53 eV, or 9% of their mean size.", "parts_in_r²SCAN_eV": {"initial_state": -5.79, "screening": -0.38}, "alignment_and_images_included_in_r²SCAN_eV": -0.54, "reference_sites_in_r²SCAN": [{"neighbours": "4 C at 1.54 Å"}]}], "structure_in_r²SCAN": {"shape": "One H lies between the sites, with 1 C at 1.01 Å. One C lies 0.67 Å from a 4-fold site of C, with 1 H at 1.01 Å and 3 C at 1.31 to 1.44 Å. Those two atoms are 1.01 Å apart. Of the host's other atoms, these have drawn apart: C–C from 1.54 to 2.23 Å and C–C from 1.54 to 2.24 Å.", "largest_force_eV_per_Å": 0.02, "triplet_above_the_closed_shell_at_this_structure_and_k_point_eV": 1.34, "nearest_and_most_shifted_atoms": {"columns": "atom, x, y and z (Å from the defect's middle), and initial-state shift (eV; C 1s) from its own site in the perfect crystal, or for one of the defect's own atoms from its reference", "rows": ["C1 0.356 -0.033 0.358 -4.16", "H2 -0.356 0.033 -0.358 –", "C3 0.465 -1.337 0.456 -5.79", "C4 -0.460 0.454 1.437 -1.68", "C5 1.438 0.453 -0.462 -1.65", "C6 -1.301 -0.750 -1.305 -0.51", "C7 0.509 1.212 -1.375 -0.81", "C8 -1.373 1.214 0.507 -0.81", "C9 -2.204 0.203 -0.402 -0.52", "C10 -0.399 0.202 -2.207 -0.52", "C11 -0.462 -1.849 -0.469 -1.86", "C12 -0.432 2.056 -0.435 -0.66", "C13 1.396 -1.782 1.390 -1.77", "C14 0.467 1.194 2.306 -0.95", "C15 2.308 1.193 0.463 -0.95", "C16 1.378 2.043 1.375 -0.70", "C17 -1.365 -2.581 0.448 -1.18", "C18 0.452 -2.582 -1.371 -1.19"]}, "primitive_cell_Å": ["0.0000 1.7799 -1.7799", "-1.7799 -1.7799 0.0000", "0.0000 1.7799 1.7799"], "supercell_matrix": [[-3, 0, 3], [-3, 0, -3], [-3, -6, -3]], "nearest_image_Å": 10.7}, "run_times": ["r²SCAN relaxation in VASP, with core levels and a triplet's single point (218 atoms): 261 s on 16 vCPUs (Intel Xeon).", "r²SCAN relaxation of the perfect cell in VASP, with core levels and Bader charges (216 atoms): 156 s on 16 vCPUs (AMD EPYC).", "r²SCAN single point in VASP, and its Bader charges in critic2 (216 atoms): 141 s on 16 vCPUs (AMD EPYC).", "r²SCAN single points without a core hole and with each, in VASP, from a semilocal warm-up, 2 runs (216 to 218 atoms): 201 to 419 s each on 16 vCPUs (AMD EPYC).", "HSE06 single point without a core hole, in VASP, from a semilocal warm-up, 2 runs (216 to 218 atoms): 385 to 411 s each on 16 vCPUs (AMD EPYC).", "HSE06 single point with a core hole, in VASP, from a semilocal warm-up, 3 runs (216 to 218 atoms): 259 to 426 s each on 16 vCPUs (AMD EPYC).", "PBEsol single points without a core hole and with each, in VASP, from a semilocal warm-up, 2 runs (216 to 218 atoms): 156 to 262 s each on 16 vCPUs (AMD EPYC).", "PBEsol single point without a core hole, in VASP, from a semilocal warm-up (216 atoms): 80 s on 16 vCPUs (AMD EPYC)."]}